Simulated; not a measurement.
{"formula": "Fe2CrGe", "space_group": "I4/mmm", "property": "relaxed structure and formation energy", "method": {"name": "r²SCAN", "program": "dft", "known_error": "On magnetic metals in our tests, it missed measured formation enthalpies by 0.08 eV per atom and volumes by 2% on average. Its competing phases and elements may have used any of our builds. Put on one zero, their energies agreed within 0.13 meV per atom in nine of ten, but about one magnetic run in fifty ended in another state."}, "notes": ["A learned potential took the relaxation's first steps, and DFT finished it. No distortion of lower symmetry was looked for, except any that an order of spins or orbitals brings, so the crystal may be unstable against one.", "The hull is built from a list of measured and predicted phases of these elements, in the same method. Most of those were relaxed by a learned potential and then loosely by DFT, which in a few left the potential's cell as it was.", "In our tests the cohesive energies of 22 transition metals missed by 0.4 eV per atom on average, and a compound carries its elements' errors in proportion.", "The states at the Fermi level are averaged over about 0.1 eV.", "r²SCAN puts the magnetic metals Cr, Fe and Co too low in energy beside many of their compounds, so one that has been made can seem unstable, most of all where that element is among its competing phases. In our tests, the formation energies of CoSb, Co₂P, Zr₂Co, HfCo₂, FeGe, FeSi and Cr₃Si lay about 0.1 to 0.2 eV per atom above measured ones, but those of Pt's alloys with Cr or Fe (CrPt₃, FePt, FePt₃ and Fe₃Pt) lay about as far below.", "r²SCAN can give a metal moments that are too large, or that the real one lacks, and can choose the wrong order."], "caution": "Some of these results are doubtful; see the notes after them.", "values": {"formation_energy_eV_per_atom": 0.058, "energy_above_hull_meV_per_atom": 111, "cohesive_energy_eV_per_atom": 4.12, "band_gap_eV": 0.0, "states_at_fermi_level_per_eV_per_atom": 0.75, "unenhanced_sommerfeld_coefficient_mJ_per_K2_per_mol_of_atoms": 1.76, "density_g_per_cm3": 7.65, "volume_Å3_per_atom": 12.83, "magnetic_order": "ferrimagnetic", "kind_of_order_is_decided_in_this_method": true, "net_moment_μB_per_formula_unit": 1.84, "dimensions_of_bonding": 3, "is_polar": false, "nearest_neighbours_Å": {"Cr–Ge": 2.57, "Fe–Fe": 2.57}, "neighbours": {"Fe": "4 Fe at 2.57 Å, 4 Cr at 2.66 Å and 4 Ge at 2.66 Å [cuboctahedron]", "Cr": "4 Ge at 2.57 Å and 8 Fe at 2.66 Å [cuboctahedron]", "Ge": "4 Cr at 2.57 Å and 8 Fe at 2.66 Å [cuboctahedron]"}, "shortest_distances_of_other_pairs_Å": {"Cr–Cr": 3.63, "Ge–Ge": 3.63}, "lowest_mixture_of_other_formulas": [{"formula": "Fe3Ge", "space_group": "Pm-3m", "share_of_atoms": 0.667, "formation_energy_eV_per_atom": -0.075, "structure_is_from": "the Materials Project"}, {"formula": "Cr5Ge3", "space_group": "I4/mcm", "share_of_atoms": 0.222, "formation_energy_eV_per_atom": -0.012, "structure_is_from": "the Materials Project"}, {"formula": "Cr", "share_of_atoms": 0.111}], "energy_above_that_mixture_meV_per_atom": 111}, "structure": {"cell": {"a": 3.63, "c": 7.792}, "sites": [["Fe", "4d", 0, 0.5, 0.25], ["Cr", "2a", 0, 0, 0], ["Ge", "2b", 0, 0, 0.5]], "relaxed_in": "r²SCAN", "before_relaxation": {"source": "a calculated one from the Alexandria database", "space_group": "I4/mmm", "cell": {"a": 3.949, "c": 5.915}, "sites": [["Fe", "4d", 0, 0.5, 0.25], ["Cr", "2a", 0, 0, 0], ["Ge", "2b", 0, 0, 0.5]]}}, "notes_on_the_results": {"notes": ["The crystal's relaxation moved far from the starting structure.", "The formation energy is relative to ferromagnetic bcc Fe, antiferromagnetic bcc Cr and diamond Ge.", "Another structure of this formula, one built by analogy in space group Fm-3m, lies 65 meV per atom above the crystal."]}, "run_times": {"relaxation_and_ground_state": ["The learned potential PET-OMat, first guess at the structure, which DFT may not use (4 atoms): 7 s on 4 vCPUs (AMD EPYC).", "r²SCAN single point, 17 runs: from 5 s (4 atoms, 600 k-points, spin-polarised, light settings) to 21 s (8 atoms, 300 k-points, spin-polarised, light settings) on 4 vCPUs (Intel Xeon), summing to 3.6 min.", "r²SCAN single point (8 atoms, 972 k-points, spin-polarised): 15 s on 16 vCPUs (Intel Xeon).", "r²SCAN relaxation (4 atoms, 800 k-points, spin-polarised, 20 steps): 3.9 min on 4 vCPUs (Intel Xeon).", "r²SCAN relaxation (4 atoms, 864 k-points, spin-polarised, 7 steps): 24 s on 4 vCPUs (Intel Xeon).", "r²SCAN relaxation, 3 runs (spin-polarised): from 13 s (8 atoms, 392 k-points, 6 steps) to 17 s (4 atoms, 3,888 k-points, 5 steps) on 16 vCPUs (Intel Xeon), summing to 45 s.", "r²SCAN single point with band energies (4 atoms, 3,888 k-points, bands at 336 k-points, spin-polarised): 17 s on 16 vCPUs (Intel Xeon).", "Together these used 53 vCPU-minutes."]}}